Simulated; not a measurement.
{"series": "IrF6* + AlH3* → IrF5* + AlH3F*, on the clean faces of conductors", "what_changes": "the face", "about": "These values are gathered from the members' own records, and the series may have further members that aren't given here. A pair of members is compared in the methods that have both. The methods disagree on it if two put it in opposite orders, each by more than any stated margin, and it's otherwise too close to tell if one is within that margin. Signs are counted likewise. A percentage is null where the mean size is within the margin. Agreement between methods doesn't show that they're right.", "quantities": [{"quantity": "the reaction's energy, in eV", "methods_and_checks": ["Plane-wave PAW DFT. rev-vdW-DF2 made the structures and vibrations, from starts that learned potentials proposed, and r²SCAN+rVV10, optB88-vdW and RPBE are single points on those structures. optB88-vdW is close kin to rev-vdW-DF2, so their agreement shows little, and RPBE has no dispersion, so it binds large fragments too weakly. A star marks what is adsorbed. Each fragment is alone in its cell on a clean face, where a film that grows is crowded and rough. Energies are electronic, with no zero-point energy unless they say so. Against 9 binding energies of H, O and small molecules on Ru, Rh and Ir, derived from measurements, the mean absolute error was 0.33 eV (29% of the mean size) in rev-vdW-DF2, 0.49 (43%) in r²SCAN+rVV10, 0.33 (29%) in optB88-vdW and 0.29 (25%) in RPBE. In rev-vdW-DF2, all of them were too strong. RPBE's error is mostly that of NH₃ and two alkanes, which it binds too weakly or not at all. In rev-vdW-DF2, 7 differences between them of over 0.2 eV (0.61 on average) were 25% off, and 100% had the right sign. So rev-vdW-DF2 missed our pass mark (0.2 eV and 25%, with differences under 50% off and 85% right in sign). Trends between faces are barely tested. No measured case had a halogen, a precursor or a large ligand, or was on Mo or a compound. In all 26 whole reactions that were checked against tabulated enthalpies (of metal halides, carbonyls and RuO₄), all four methods put the way from the gaseous precursor to the film too far uphill, by a mean 1.6 to 1.9 eV a molecule (47% to 57% of the mean size). Their spread doesn't show this error, and how it's shared among the steps is unknown."], "members": [{"member": "Ir(111)", "note": "IrF6* is taken as it lands from the gas, with no full bond from its Ir to the slab. A form with one may be much lower, and may be the one in which it lands on another face. ", "rev-vdW-DF2": -3.12, "r²SCAN+rVV10": -3.39, "optB88-vdW": -3.0, "RPBE": -2.72}, {"member": "IrAl(110)", "note": "IrF6* is taken as it lands from the gas, with no full bond from its Ir to the slab. A form with one may be much lower, and may be the one in which it lands on another face. IrF6* moves an atom of the slab by 1.48 Å, so it doesn't simply lie on the face as that was cut. ", "rev-vdW-DF2": -3.27, "r²SCAN+rVV10": -3.18, "optB88-vdW": -3.23, "RPBE": -3.39}], "agreement": {"margin": 0.05, "all methods but RPBE": {"on_each_member's_sign": {"agree": 2, "disagree": 0}, "on_each_pair's_order": {"agree": 0, "disagree": 1}}, "all methods": {"on_each_member's_sign": {"agree": 2, "disagree": 0}, "on_each_pair's_order": {"agree": 0, "disagree": 1}}, "r²SCAN+rVV10 against rev-vdW-DF2": {"on_each_member's_sign": {"agree": 2, "disagree": 0}, "on_each_pair's_order": {"agree": 0, "disagree": 1}, "mean_difference": -0.09, "mean_absolute_difference_as_percent_of_the_mean_size": 5.6, "mean_absolute_difference_in_changes_between_members_as_percent_of_their_mean_size": 240.0}, "optB88-vdW against rev-vdW-DF2": {"on_each_member's_sign": {"agree": 2, "disagree": 0}, "on_each_pair's_order": {"agree": 1, "disagree": 0}, "mean_difference": 0.08, "mean_absolute_difference_as_percent_of_the_mean_size": 2.5, "mean_absolute_difference_in_changes_between_members_as_percent_of_their_mean_size": 53.3}, "RPBE against rev-vdW-DF2": {"on_each_member's_sign": {"agree": 2, "disagree": 0}, "on_each_pair's_order": {"agree": 1, "disagree": 0}, "mean_difference": 0.14, "mean_absolute_difference_as_percent_of_the_mean_size": 8.1, "mean_absolute_difference_in_changes_between_members_as_percent_of_their_mean_size": 346.7}}}]}